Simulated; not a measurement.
{"formula": "Ru2TiSi", "space_group": "Fm-3m", "property": "relaxed structure and ground state", "method": {"name": "vdW-DF-cx", "program": "VASP 6.6.1", "in_general": "The crystal is relaxed with density functional theory in VASP, a plane-wave PAW code, using vdW-DF-cx, a nonlocal van der Waals functional, with spin. DFT starts from a learned potential's guess (PET-MAD or PET-OMat) where that lies near the starting structure, and from the starting structure too where the guess goes far. A few collinear magnetic orders are tried wherever a moment survives, and the relaxation keeps the starting symmetry unless such an order lowers it. All this is at 0 K, for perfectly ordered crystals, without zero-point energy, spin–orbit coupling or a Hubbard U. VASP gives the energies, forces and stresses, and our own optimiser moves the atoms and the cell, with the stress corrected for the finite cutoff."}, "structure": {"cell": {"a": 5.95}, "sites": [["Ru", "8c", 0.25, 0.25, 0.25], ["Ti", "4a", 0, 0, 0], ["Si", "4b", 0.5, 0.5, 0.5]], "relaxed_in": "vdW-DF-cx", "starting_structure": "a calculated one from the Materials Cloud three-dimensional crystals database, as copied in the data set Massive Atomic Diversity", "before_relaxation": {"space_group": "Fm-3m", "cell": {"a": 5.933}, "sites": [["Ru", "8c", 0.25, 0.25, 0.25], ["Ti", "4a", 0, 0, 0], ["Si", "4b", 0.5, 0.5, 0.5]]}}, "values": {"volume_Å3_per_atom": 13.16, "density_g_per_cm3": 8.77, "formation_energy_eV_per_atom": -0.899, "band_gap_eV": 0.0, "magnetic_order": "none"}, "notes_on_the_results": {"notes": ["Relaxed Ru₂TiSi: space group Fm-3m, 4 atoms in the primitive cell, 13.16 Å³ per atom, 8.77 g/cm³", "Neighbours: Ru has 4 Ti at 2.58 Å, 4 Si at 2.58 Å and 6 Ru at 2.97 Å. Ti has 8 Ru at 2.58 Å and 6 Si at 2.97 Å. Si has 8 Ru at 2.58 Å and 6 Ti at 2.97 Å.", "Formation energy: −0.899 eV per atom, from hcp Ru (space group P6_3/mmc), ω-Ti (space group P6/mmm; vdW-DF-cx puts this form 14 meV per atom lower than hcp Ti) and Si (space group Fd-3m).", "Magnetism: no moments. No lower state came from starting with parallel spins.", "Band gap (vdW-DF-cx): none, as the valence and conduction bands overlap, by at least 0.11 eV. The density of states at the Fermi level, averaged over about 0.1 eV, is 0.02 per eV per atom."]}, "run_times": {"this_calculation": ["The learned potential PET-MAD, first guess at the structure, which DFT may not use (4 atoms): 12 s on 4 vCPUs (Intel Xeon).", "VASP, vdW-DF-cx single point, 3 runs (4 atoms, light settings): from 19 s (432 k-points) to 31 s (432 k-points, spin-polarised) on 16 vCPUs, summing to 73 s.", "The learned potential PET-OMat, finite-difference Hessian to precondition DFT's relaxation, 3 runs (4 atoms): 12 to 14 s each on 4 vCPUs (AMD EPYC), summing to 40 s.", "VASP, vdW-DF-cx relaxation, 3 runs (4 atoms, 3 steps): from 52 s (6×6×6 k-mesh) to 1.9 min (13×13×13 k-mesh) on 16 vCPUs, summing to 3.8 min.", "VASP, vdW-DF-cx single point with band energies (4 atoms, 1,024 k-points, bands at 261 k-points): 58 s on 16 vCPUs (Intel Xeon).", "Together these used 99 vCPU-minutes."]}}